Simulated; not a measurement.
{"formula": "Zn2MoO4(SeO3)", "space_group": "P2_1", "property": "the gap and the moments in a hybrid functional", "method": {"name": "a hybrid functional, starting from the crystal as relaxed in r²SCAN", "program": "dft", "settings": {"hybrid": "PBE0"}, "run_in": "PBE0", "as_run": ["The DFT code calculated the crystal as relaxed in r²SCAN, with no atom moved, in PBE0, which has 25% exact exchange at every range, with the rest of exchange and correlation from PBE."], "in_general": "Bands and any moments are made self-consistent in the hybrid from the ground state's magnetic order, with atoms held and without spin–orbit coupling. The less a crystal screens, the more exact exchange it needs. In our tests against 125 nonmagnetic solids' measured gaps, HSE06 was mostly nearer where PBE0 gave under 5 eV, which averaged 0.5 too wide. PBE0 was nearer above. Beyond 6.5 eV both fell short. The DFT code gives the levels and the moments, and our own scripts find the band edges among them."}, "notes": ["The DFT code calculated the crystal as relaxed in r²SCAN, with no atom moved, in PBE0, which has 25% exact exchange at every range, with the rest of exchange and correlation from PBE."], "values": {"band_gap_by_PBE0_in_eV": 6.06}, "structure": {"cell": {"a": 5.146, "b": 8.321, "c": 7.228, "beta": 98.66}, "sites": [["Zn", "2a", 0.0345, 0, 0.2726], ["Zn", "2a", 0.4394, 0.1767, 0.9853], ["Mo", "2a", 0.4272, 0.665, 0.4836], ["Se", "2a", 0.0391, 0.8783, 0.8854], ["O", "2a", 0.1664, 0.3426, 0.9512], ["O", "2a", 0.2043, 0.6993, 0.8799], ["O", "2a", 0.2206, 0.514, 0.5517], ["O", "2a", 0.2522, 0.846, 0.4498], ["O", "2a", 0.2594, 0.9773, 0.0489], ["O", "2a", 0.2946, 0.1869, 0.338], ["O", "2a", 0.478, 0.109, 0.7327]], "relaxed_in": "r²SCAN", "starting_structure": "a measured one from the Crystallography Open Database"}, "notes_on_the_results": {"notes": ["Band gap (PBE0): 6.06 eV, direct, at Γ. r²SCAN's own gap is 4.16 eV, and direct."]}, "run_times": {"this_calculation": ["PBE0 single point with band energies (22 atoms, 20 k-points, bands at 7 k-points): 47 s on 16 vCPUs (AMD EPYC)."]}}